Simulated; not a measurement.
{"formula": "HfTi4Zn5", "space_group": "P4/mmm", "property": "magnetic ground state among collinear orders", "method": {"name": "r²SCAN", "program": "dft", "known_error": "On metals with no moment on V to Ni or in an f shell in our tests, it told rightly whether a magnet has a net moment or is an antiferromagnet in 4 of 7, gave moments to 7 of 18 that have no magnetic order, and made weak magnets' moments several times too large. Its competing phases and elements may have used any of our builds. Put on one zero, their energies agreed within 0.13 meV per atom in nine of ten, but about one magnetic run in fifty ended in another state."}, "notes": ["The moments are spins alone, and a site's is that within a sphere whose radius is about 0.4 of its atom's shortest bond.", "A label such as Ti1 counts that element's sites, in the structure's order.", "The values leave out spin–orbit coupling."], "values": {"magnetic_order": "antiferromagnetic", "kind_of_order_is_decided_in_this_method": false, "net_moment_μB_per_formula_unit": 0.0, "site_moments_μB": {"Ti1": [0.24, -0.24], "Ti2": [0.18, -0.18]}}, "structure": {"cell": {"a": 3.161, "c": 15.721}, "sites": [["Hf", "1a", 0, 0, 0], ["Ti", "2g", 0, 0, 0.2076], ["Ti", "2g", 0, 0, 0.4024], ["Zn", "1d", 0.5, 0.5, 0.5], ["Zn", "2h", 0.5, 0.5, 0.1114], ["Zn", "2h", 0.5, 0.5, 0.305]], "relaxed_in": "r²SCAN", "starting_structure": "a calculated one from the Alexandria database"}, "ground_state": {"method": "r²SCAN", "program": "dft", "energy_above_hull_meV_per_atom": 32}, "notes_on_the_results": {"notes": ["The magnetic order is undecided, since the lowest states are too close to rank with confidence. The values are for one of them. Spins are opposed in all of the Ti2–Ti2 pairs at 3.07 Å and in half of the Ti1–Ti1 pairs at 3.16 Å. Only some starts reach its moments, and DFT often gives such a metal moments that the real one lacks, so this one's may not be real.", "This is the lowest state found from eight collinear starts. With the two compared states relaxed and with the full k-points, this state lies 0.2 meV per Ti below the state without moments."]}}